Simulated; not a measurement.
{"formula": "ZnP", "space_group": "P-1", "property": "lattice thermal conductivity", "of": {"temperature_K": 300}, "method": {"name": "the phonons' Boltzmann equation with three-phonon, four-phonon and isotope scattering but none by electrons, and wave-like tunnelling between branches, on forces from r²SCAN", "program": "The DFT code, phono3py 4.13 and FourPhonon 1.3, with our own scripts for the force constants", "known_error": "In our test of r²SCAN near 300 K on 44 crystals that are bonded in three dimensions, it lay typically 13% above single crystals' measured values and 50% above polycrystals', and one in ten was off by a factor of 2. None of those was a metal or a magnet, or held hydrogen."}, "notes": ["The conductivity is a mean over directions, for the perfect lattice as it is at 0 K, whether or not that survives to this temperature.", "The force constants were fitted to the forces in 250 randomly displaced supercells, without the long-range forces of Born charges, which need a gap.", "In r²SCAN the crystal has no gap, or one of under 0.1 eV. Heat that electrons carry, which is most of a good metal's, is left out, and so is their scattering of phonons. In our test, InAs, InSb and black phosphorus, whose calculated gaps are under 0.1 eV, came within 13% of their measured conductivities. Cu, TiC and θ-TaN came within 15% of the lattice's part in published calculations that have that scattering, but W was 4 times as high. Al was about 2 to 3.5 times as high as published even without it. TiN, HfN, TaC and NbC, which were checked for their high values, were 4 to 9 times as high as published lattice parts.", "The strongest bonds set the cubic forces' share, which says little of a loosely held atom.", "The carriers' medians are weighted by the heat that each mode carries, and that of the free path needn't be the product of the other two. These medians follow whichever modes still carry the heat, so more scattering can raise them.", "The carriers' speed along a direction is only its part that way, and the figures that name no direction are of the mean.", "Branches are counted from the lowest at each wavevector.", "The phonons' mesh has 3,757 wavevectors, and a listed mode's share of the heat is that of all its equivalent wavevectors together. The modes nearest Γ also stand for the longer waves that the mesh misses, so their shares, and those of the lowest frequencies, depend on the mesh. The four-phonon rates are sampled at random, so the lifetime and share of a mode that is scattered mostly that way can be far off.", "Tunnelling between branches is in the conductivity, and is left out of the shares of the heat and of the medians.", "The grains' walls are taken to scatter every phonon. The values by axis within one grain include tunnelling.", "The heat capacity and the diffusivity too are the vibrations' alone.", "The supercells' electrons are smeared by 0.2 eV, which weakens any anomaly that comes from the Fermi surface.", "Wavevectors q are in the reciprocal axes of the conventional cell."], "caution": "Some of these results are doubtful; see the notes after them.", "structure": {"cell": {"a": 4.02, "b": 4.031, "c": 5.526, "alpha": 90.75, "beta": 107.4, "gamma": 119.54}, "sites": [["Zn", "2i", 0.0659, 0.2327, 0.2115], ["P", "2i", 0.449, 0.9145, 0.292]], "relaxed_in": "r²SCAN", "starting_structure": "a calculated one from the Alexandria database"}, "values": {"conductivity_W_per_m_K": 6.8, "conductivity_by_axis_W_per_m_K": {"a": 7.7, "b": 9.3, "c": 3.5}, "principal_conductivities_W_per_m_K": [2.9, 7.7, 9.9], "isotopically_pure_conductivity_W_per_m_K": 7.0, "conductivity_in_100_nm_grains_W_per_m_K": 4.0, "conductivity_by_axis_within_one_100_nm_grain_W_per_m_K": {"a": 4.3, "b": 5.2, "c": 2.4}, "frequency_below_which_heat_is_carried_in_100_nm_grains_cm-1": {"50%": 74, "90%": 150}, "percent_of_heat_by_the_lowest_three_branches_in_100_nm_grains": 63, "lattice_thermal_diffusivity_mm2_per_s": 3.4, "isochoric_heat_capacity_MJ_per_m3_K": 2.04, "heat_carriers": {"median_free_path_nm": 48, "median_speed_km_per_s": 2.8, "median_lifetime_ps": 16, "percent_of_heat_capacity_that_carries_half_the_heat": 0.96}, "heat_carriers_along_the_best_direction": {"median_speed_km_per_s": 2.4, "median_lifetime_ps": 16, "percent_of_heat_capacity_that_carries_half_the_heat": 0.7}, "heat_carriers_along_the_worst_direction": {"median_speed_km_per_s": 1.5, "median_lifetime_ps": 13, "percent_of_heat_capacity_that_carries_half_the_heat": 0.81}, "frequency_below_which_heat_is_carried_cm-1": {"50%": 57, "90%": 133}, "percent_of_heat_by_frequency_cm-1": {"0 to 20": 10, "20 to 40": 27, "40 to 60": 18, "60 to 80": 18, "80 to 100": 9, "100 to 120": 5, "120 to 140": 6, "140 to 160": 3, "over 160": 5}, "percent_of_heat_by_branch": {"1": 14, "2": 37, "3": 24, "4": 8, "5": 6, "6": 8, "7 to 12": 2}, "modes_that_carry_the_most_heat": [{"branch": 3, "at": "q = (1/17, −1/17, 0)", "equivalent_wavevectors": 2, "frequency_cm-1": 34, "speed_km_per_s": 5.9, "lifetime_ps": 130, "percent_of_heat": 3.9}, {"branch": 2, "at": "q = (1/17, −1/17, 0)", "equivalent_wavevectors": 2, "frequency_cm-1": 18, "speed_km_per_s": 3.1, "lifetime_ps": 370, "percent_of_heat": 3.0}, {"branch": 2, "at": "q = (0, 1/17, 0)", "equivalent_wavevectors": 2, "frequency_cm-1": 18, "speed_km_per_s": 3.2, "lifetime_ps": 320, "percent_of_heat": 2.7}, {"branch": 3, "at": "q = (1/17, 0, 0)", "equivalent_wavevectors": 2, "frequency_cm-1": 34, "speed_km_per_s": 5.9, "lifetime_ps": 92, "percent_of_heat": 2.6}, {"branch": 3, "at": "q = (0, 1/17, 0)", "equivalent_wavevectors": 2, "frequency_cm-1": 36, "speed_km_per_s": 6.3, "lifetime_ps": 61, "percent_of_heat": 2.0}, {"branch": 3, "at": "q = (0, 1/17, −1/13)", "equivalent_wavevectors": 2, "frequency_cm-1": 35, "speed_km_per_s": 6.0, "lifetime_ps": 66, "percent_of_heat": 1.8}, {"branch": 2, "at": "q = (1/17, 0, 0)", "equivalent_wavevectors": 2, "frequency_cm-1": 21, "speed_km_per_s": 3.3, "lifetime_ps": 150, "percent_of_heat": 1.4}, {"branch": 3, "at": "q = (1/17, 0, −1/13)", "equivalent_wavevectors": 2, "frequency_cm-1": 34, "speed_km_per_s": 5.5, "lifetime_ps": 41, "percent_of_heat": 1.0}], "heat_capacity_weighted_anharmonic_linewidth_percent_of_frequency": 2.4, "cubic_forces_at_classical_thermal_displacements_percent_of_harmonic": 21, "four_phonon_percent_of_heat_carrying_phonons_scattering": 23, "tunnelling_percent_of_conductivity": 1}, "ground_state": {"method": "r²SCAN", "program": "dft", "energy_above_hull_meV_per_atom": 79, "magnetic_order": "none"}, "notes_on_the_results": {"notes": ["The direction of the lowest principal value lies 3° from the normal to a and b.", "The conductivity would be 36% higher without four-phonon scattering, and 2% lower in the relaxation-time approximation.", "Our own correction for the longest sound waves, which phono3py's mesh samples poorly, gives 12% of the conductivity.", "By the fitted force constants, the lowest optical mode at Γ is 62 cm⁻¹, with 76% of its kinetic energy on Zn and 24% on P; and the lowest mode of the waves that double the cell, at q = (0, 0, 1/2), is 35 cm⁻¹, with 70% of its kinetic energy on Zn and 30% on P. Under 40 cm⁻¹ the fit can be off by tens of cm⁻¹, and can hide a weak instability. A mode can be low because its atoms are heavy, so these shares needn't show which atom is held most loosely.", "A separate calculation of its harmonic spectrum, by frozen waves, found no imaginary mode at its own wavevectors.", "The remaining notes are on the crystal's structure and ground state.", "Another structure of this formula, one built by analogy in space group Pbca, lies 37 meV per atom below the crystal.", "The ground state's bands, in r²SCAN, touch or overlap only slightly, and that functional can close a real gap."]}, "run_times": {"this_property": ["Drawing of randomly displaced supercells: 1 s on 4 vCPUs (Intel Xeon).", "r²SCAN single point, 230 runs: from 5 s (16 atoms, 80 k-points) to 53 s (32 atoms, 100 k-points) on 16 vCPUs (Intel Xeon), summing to 61 min.", "r²SCAN single point, 24 runs (16 atoms): from 20 s to 27 s (both of those: 60 k-points) on 4 vCPUs (Intel Xeon), summing to 9.0 min.", "phono3py and FourPhonon, phonon Boltzmann transport with three-phonon scattering and randomly sampled four-phonon processes, after a fit of force constants to given forces (4 atoms, 3,757 three-phonon q-points): 17 min on 16 vCPUs (AMD EPYC).", "Together these used 21 vCPU-hours."]}}